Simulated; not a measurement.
{"formula": "C4H4BrKN2O3", "space_group": "P2_1/c", "property": "relaxed structure and formation energy", "method": {"name": "r²SCAN+rVV10", "program": "dft", "known_error": "On molecular and organic crystals with hydrogen in our tests, none with a Hubbard U, it put 14 formation energies 0.1 eV per atom below their measured enthalpies, and made volumes 5% too small, on average. Its competing phases and elements may have used any of our builds. Put on one zero, their energies agreed within 0.13 meV per atom in nine of ten, but about one magnetic run in fifty ended in another state."}, "notes": ["The hull is built from a list of measured and predicted phases of these elements, in the same method. Most of those were relaxed by a learned potential and then loosely by DFT, which in a few left the potential's cell as it was.", "The formation energy leaves out zero-point energy, which matters with so much hydrogen, and in our tests those of compounds rich in N–H bonds lay 0.06 to 0.19 eV per atom below their measured enthalpies.", "An organic compound can lie far above the hull and still keep, since its bonds change only over high barriers.", "The groups are judged by their atoms' distances, and leave out bonds to metals.", "A label such as C1 counts that element's sites, in the structure's order.", "Our list of phases has no other structure of this formula, so none was compared.", "The gap in r²SCAN+rVV10 is typically 20 to 30% too narrow, by our tests."], "structure": {"cell": {"a": 7.977, "b": 7.083, "c": 14.429, "beta": 115.18}, "sites": [["K", "4e", 0.0006, 0.0531, 0.3039], ["C", "4e", 0.1815, 0.6193, 0.511], ["C", "4e", 0.2644, 0.6162, 0.6254], ["C", "4e", 0.2968, 0.7024, 0.4632], ["C", "4e", 0.4329, 0.1789, 0.8726], ["O", "4e", 0.1714, 0.5969, 0.6734], ["O", "4e", 0.2327, 0.7477, 0.3729], ["O", "4e", 0.2647, 0.1917, 0.8248], ["N", "4e", 0.4547, 0.6286, 0.6738], ["N", "4e", 0.4825, 0.7159, 0.5241], ["H", "4e", 0.0471, 0.6901, 0.4806], ["H", "4e", 0.1563, 0.0288, 0.9855], ["H", "4e", 0.4342, 0.2717, 0.0079], ["H", "4e", 0.4796, 0.1177, 0.7476], ["Br", "4e", 0.2532, 0.0999, 0.5747]], "relaxed_in": "r²SCAN+rVV10", "before_relaxation": {"source": "a measured one from the Crystallography Open Database", "space_group": "P2_1/c", "cell": {"a": 8.013, "b": 7.323, "c": 14.578, "beta": 115.13}, "sites": [["K", "4e", 0.0037, 0.0499, 0.3044], ["C", "4e", 0.1742, 0.6312, 0.5119], ["C", "4e", 0.2616, 0.6231, 0.6248], ["C", "4e", 0.2914, 0.7038, 0.4631], ["C", "4e", 0.4377, 0.1821, 0.8741], ["O", "4e", 0.1752, 0.5997, 0.6751], ["O", "4e", 0.2304, 0.7454, 0.3745], ["O", "4e", 0.2706, 0.1923, 0.826], ["N", "4e", 0.4497, 0.6361, 0.6716], ["N", "4e", 0.4786, 0.7139, 0.5237], ["H", "4e", 0.0527, 0.7178, 0.4887], ["H", "4e", 0.1325, 0.0069, 0.9837], ["H", "4e", 0.4388, 0.2478, 0.0105], ["H", "4e", 0.4884, 0.1093, 0.753], ["Br", "4e", 0.253, 0.1087, 0.5735]]}}, "values": {"formation_energy_eV_per_atom": -0.783, "energy_above_hull_meV_per_atom": 87, "cohesive_energy_eV_per_atom": 4.83, "band_gap_eV": 3.63, "gap_is_direct": true, "least_direct_gap_eV": 3.63, "density_g_per_cm3": 2.22, "volume_Å3_per_atom": 12.3, "magnetic_order": "none", "covalent_groups_of_non_metals_per_formula_unit": {"C4H4N2O3": 1}, "dimensions_of_bonding": 3, "is_polar": false, "nearest_neighbours_Å": {"N–H": 1.03, "C–H": 1.09, "C–O": 1.22, "H–Br": 2.24, "K–O": 2.69}, "neighbours": {"K": "6 O at 2.69 to 2.95 Å and 2 Br at 3.37 and 3.57 Å", "C1": "2 H at 1.09 and 1.10 Å (107° apart) and 2 C at 1.49 Å (C–C–C 117°)", "C2 and C3": "1 O at 1.22 Å, 1 N at 1.37 to 1.38 Å and 1 C at 1.49 Å", "C4": "1 O at 1.22 Å and 2 N at 1.37 and 1.38 Å", "O1, O2 and O3": "1 C at 1.22 Å and 2 K at 2.69 to 2.95 Å", "N1 and N2": "1 H at 1.03 to 1.04 Å and 2 C at 1.37 to 1.38 Å (C–N–C 125 to 126°)", "H1 and H2": "1 C at 1.09 to 1.10 Å", "H3": "1 N at 1.04 Å, facing 1 Br at 2.24 Å (N–H···Br 178°)", "H4": "1 N at 1.03 Å, facing 1 Br at 2.38 Å (N–H···Br 164°)", "Br": "1 H at 2.24 Å (bonded to another atom) and 2 K at 3.37 and 3.57 Å (K–Br–K 111°)"}, "shortest_distances_of_other_pairs_Å": {"K–C": 3.52, "K–K": 3.87}, "lowest_mixture_of_other_formulas": [{"formula": "C3H3O3N3", "space_group": "C2/c", "share_of_atoms": 0.4, "formation_energy_eV_per_atom": -0.711, "structure_is_from": "the Materials Project"}, {"formula": "NH4HCO3", "space_group": "Pccn", "share_of_atoms": 0.333, "formation_energy_eV_per_atom": -0.965, "structure_is_from": "the Materials Project"}, {"formula": "KBr", "space_group": "Fm-3m", "share_of_atoms": 0.133, "formation_energy_eV_per_atom": -1.979, "structure_is_from": "the Materials Project"}, {"formula": "C", "share_of_atoms": 0.133}], "energy_above_that_mixture_meV_per_atom": 87}, "measured": ["Measured at 298 K: a = 8.013 Å, b = 7.323 Å, c = 14.578 Å and β = 115.13° (Maini et al., CrystEngComm, 2016; COD 7225093). The relaxed volume is 4.7% smaller. In the measured cell, the relaxed fractional coordinates put every atom but H within 0.11 Å of its measured place, and every H within 0.25 Å. A measured place of H is often rough, above all where it was found with X-rays, which hardly see H and put it too near the atom that it is bonded to.", "Measured: volume 12.91 Å³/atom (298 K, diffraction)."], "notes_on_the_results": {"notes": ["DFT reaches this structure both by itself and after a learned potential has taken the relaxation's first steps. No distortion of lower symmetry was looked for, except any that an order of spins or orbitals brings, so the crystal may be unstable against one.", "The formation energy is relative to bcc K, graphite, O₂ molecules, N₂ molecules, H₂ molecules and solid Br₂.", "The relaxed crystal is itself among the listed phases, and the Materials Project or the COD lists a sample in its space group.", "No moments survive from a start with parallel spins.", "The band gap is direct, at Γ. The valence bands are as high at a point near k = (0.2, 0, 0.24), to within 0.01 eV. Here k is in the reciprocal axes of the conventional cell."]}, "run_times": {"relaxation_and_ground_state": ["The learned potential PET-MAD, first guess at the structure, which DFT may not use (60 atoms): 27 s on 4 vCPUs (AMD EPYC).", "r²SCAN+rVV10 single point, 3 runs (60 atoms): from 14 s (12 k-points, spin-polarised) to 24 s (60 k-points) on 16 vCPUs (AMD EPYC), summing to 56 s.", "r²SCAN+rVV10 relaxation, 2 runs (60 atoms): 18 s (8 k-points, 6 steps) and 26 s (18 k-points, 8 steps) on 16 vCPUs (AMD EPYC).", "r²SCAN+rVV10 single point with band energies, 2 runs (60 atoms, 18 k-points): 28 s (bands at 39 k-points) and 39 s (bands at 67 k-points) on 16 vCPUs (AMD EPYC).", "Together these used 46 vCPU-minutes."]}}